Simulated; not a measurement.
{"formula": "CoOs2F12", "space_group": "P-1", "property": "relaxed structure and formation energy", "method": {"name": "r²SCAN+U+rVV10 (U = 2.3 eV on Co)", "program": "dft", "known_error": "On oxides and halides with a U in our tests, it missed measured formation enthalpies by 0.03 eV per atom and volumes by 2% on average; but in 131 F-rich crystals, r²SCAN+rVV10, mostly without a U, made every volume smaller than the measured one, by 6% on average. Its competing phases and elements may have used any of our builds. Put on one zero, their energies agreed within 0.13 meV per atom in nine of ten, but about one magnetic run in fifty ended in another state."}, "notes": ["The values with spin–orbit coupling rest on a further run, with no atom moved and the spins started along c. All the others leave it out.", "The hull is built from a list of measured and predicted phases of these elements, in the same method. Most of those were relaxed by a learned potential and then loosely by DFT, which in a few left the potential's cell as it was.", "The energies of the metals with a U, and of O₂, F₂ and Cl₂, each have a shift that is fitted to measured formation enthalpies.", "In our tests on fluorides of Cr and Co, the method favoured the metal's higher valence by about 0.2 eV per metal atom, which bears on the energy above the hull.", "A label such as F1 counts that element's sites, in the structure's order.", "The formation energy is relative to Co's fitted energy, hcp Os and F₂'s fitted energy.", "Our list of phases has no other structure of this formula, so none was compared.", "Its gap is called direct or indirect in the zone of the magnetic cell, which is twice as large as the crystal's primitive cell and folds its bands.", "With spin–orbit coupling a gap in r²SCAN+U+rVV10 is usually too narrow, so it needn't be nearer the real one than the gap without.", "The magnetic orders were compared without spin–orbit coupling, which is strong on Os, and can change which is lowest.", "r²SCAN+U+rVV10 can choose the wrong magnetic order, or give one to a crystal that really has none."], "caution": "Some of these results are doubtful; see the notes after them.", "values": {"formation_energy_eV_per_atom": -2.056, "energy_above_hull_meV_per_atom": 0, "band_gap_eV": 1.98, "gap_is_direct": false, "least_direct_gap_eV": 2.01, "density_g_per_cm3": 5.82, "volume_Å3_per_atom": 12.7, "magnetic_order": "antiferromagnetic", "kind_of_order_is_decided_in_this_method": true, "net_moment_μB_per_formula_unit": 0.0, "formation_energy_with_spin_orbit_eV_per_atom": -2.058, "band_gap_with_spin_orbit_eV": 1.7, "dimensions_of_bonding": 2, "is_polar": false, "nearest_neighbours_Å": {"Os–F": 1.84, "Co–F": 2.03}, "neighbours": {"Co": "6 F at 2.03 Å [CoF₆ octahedron]", "Os": "6 F (3 at 1.84, 1 at 1.94 and 2 at 1.95 Å) [OsF₆ octahedron]", "F1, F3 and F5": "1 Os at 1.94 to 1.95 Å and 1 Co at 2.03 Å (Os–F–Co 134 to 137°)", "F2, F4 and F6": "1 Os at 1.84 Å"}, "shortest_distances_of_other_pairs_Å": {"Co–Os": 3.67}, "lowest_mixture_of_other_formulas": [{"formula": "OsF5", "space_group": "P2_1/c", "share_of_atoms": 0.8, "formation_energy_eV_per_atom": -1.921, "structure_is_from": "the Materials Project"}, {"formula": "CoF2", "space_group": "P4_2/mnm", "share_of_atoms": 0.2, "formation_energy_eV_per_atom": -2.341, "structure_is_from": "the Materials Project"}], "energy_above_that_mixture_meV_per_atom": -51}, "structure": {"cell": {"a": 4.933, "b": 5.366, "c": 8.479, "alpha": 74.45, "beta": 89.8, "gamma": 62.81}, "sites": [["Co", "1a", 0, 0, 0], ["Os", "2i", 0.2554, 0.5053, 0.7405], ["F", "2i", 0.0183, 0.2591, 0.1303], ["F", "2i", 0.0275, 0.2611, 0.4461], ["F", "2i", 0.0572, 0.2582, 0.794], ["F", "2i", 0.4451, 0.7386, 0.7071], ["F", "2i", 0.4631, 0.7443, 0.0546], ["F", "2i", 0.4761, 0.7397, 0.3686]], "relaxed_in": "r²SCAN+U+rVV10 (U = 2.3 eV on Co)", "before_relaxation": {"source": "a guess, made by putting other elements into another crystal's structure, and relaxing or resizing it with learned potentials", "space_group": "P-1", "cell": {"a": 5.093, "b": 5.445, "c": 8.871, "alpha": 74.57, "beta": 89.41, "gamma": 62.58}, "sites": [["Co", "1a", 0, 0, 0], ["Os", "2i", 0.2622, 0.4927, 0.7576], ["F", "2i", 0.0021, 0.267, 0.1177], ["F", "2i", 0.0126, 0.2743, 0.4216], ["F", "2i", 0.0618, 0.2522, 0.8101], ["F", "2i", 0.4489, 0.7222, 0.725], ["F", "2i", 0.451, 0.7606, 0.0504], ["F", "2i", 0.4805, 0.752, 0.3506]]}}, "notes_on_the_results": {"notes": ["DFT reaches this structure both by itself and after a learned potential has taken the relaxation's first steps. No distortion of lower symmetry was looked for, except any that an order of spins or orbitals brings, so the crystal may be unstable against one.", "Through its 6 F, Co shares corners with 6 Os. Through its 6 F, Os shares corners with 3 Co.", "The strongest bonds, judged by their lengths, form layers, and the shortest contact between those is F–F at 2.83 Å.", "Occupations of the d shells' natural orbitals, out of 1 for each spin, with U = 2.3 eV on Co: Co, majority 1.00 × 3, 0.99 × 2 and minority 1.00 × 2, 0.08 × 2, 0.04.", "The electrons with a U may settle in several states, and this is the lowest that a search found in this cell.", "Its band edges weren't searched for again with spin–orbit coupling, so its gap with that may be too wide.", "The crystal has moments on Os, which has no U, and in our tests on such compounds the gap in r²SCAN+U+rVV10 was typically a third of HSE06's."]}, "run_times": {"relaxation_and_ground_state": ["The learned potential PET-OMat, first guess at the structure, which DFT may not use (15 atoms): 10 s on 4 vCPUs (Intel Xeon).", "r²SCAN+U+rVV10 single point, 21 runs (spin-polarised): from 6 s to 14 s (both of those: 30 atoms, 16 k-points, light settings) on 16 vCPUs, summing to 3.5 min.", "r²SCAN+U+rVV10 single point, 4 runs (15 atoms, 32 k-points, light settings): from 12 s to 26 s (spin-polarised) on 4 vCPUs (Intel Xeon), summing to 75 s.", "r²SCAN+U+rVV10 search for the lowest filling of the orbitals, 2 runs (15 atoms, 18 k-points, spin-polarised, light settings): 8.8 to 16 min each on 4 vCPUs.", "r²SCAN+U+rVV10 search for the lowest filling of the orbitals (30 atoms, 9 k-points, spin-polarised, light settings): 25 s on 16 vCPUs (AMD EPYC).", "r²SCAN+U+rVV10 relaxation, 8 runs (spin-polarised): from 11 s (15 atoms, 60 k-points, 2 steps) to 67 s (15 atoms, 48 k-points, 9 steps) on 16 vCPUs, summing to 4.5 min.", "r²SCAN+U+rVV10 single point with band energies, 3 runs (30 atoms, spin-polarised): from 14 s (16 k-points, bands at 13 k-points) to 2.4 min (112 k-points, bands at 99 k-points) on 16 vCPUs, summing to 3.2 min.", "r²SCAN+U+rVV10+SOC single point with band energies (30 atoms, 16 k-points, bands at 13 k-points): 44 s on 16 vCPUs (AMD EPYC).", "Together these used 5.0 vCPU-hours."]}}